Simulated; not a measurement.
{"formula": "Sr5AuIn4", "space_group": "P4/mmm", "property": "orbital make-up of the electronic states", "method": {"name": "r²SCAN, with Löwdin's projections of the states", "program": "our DFT code", "known_error": "In our tests on 61 crystals, our DFT code and VASP agreed within 0.05 eV on a centre and 1 point on a share nine times in ten, but another choice of orbitals often changes a share by 10 to 60% of itself, and typically moves a centre by 0.1 eV, or by 0.3 for an early metal's d and 0.7 for a metal's p."}, "notes": ["Our DFT code projects the states on free atoms' orbitals, made orthogonal by Löwdin's method, and our own script averages over energy, so counts and shares are approximate.", "A shell's centre is the mean energy of the middle 80% of its filled states, over all its element's atoms, and its marks are the means around their 10% and 90% points. Its count includes its share of the bonds, so a formally empty shell has one too.", "Energies are from the Fermi level, and states are counted down to −12 eV, or −17 for In 5s and In 5p. A shell may have gaps between its marks, so its centre is a mean and needn't be a level. Weight in a distant band can pull a mark far out, and the centre too.", "Densities of states are of both spins, and are converged to about 5%, except beside narrow peaks and in dips. Those at the Fermi level are averaged over about 0.1 eV, so beside a steep edge they take in its tail.", "The rest of the states lies in shells that aren't named, such as most elements' outer s, or in no orbital, as between the atoms. Most metals' empty p shells aren't projected on, so their neighbours' counts and shares take in part of that weight.", "The empty d shell of Sr is projected on for the shares, and not for the counts.", "The d shell of Sr is wide enough to take in part of the neighbours' states, so its weight at the Fermi level can be too high.", "These states are calculated without spin–orbit coupling, which would split Au 5d and In 5p."], "values": {"filled_shells": {"Au 5d": {"electrons_per_atom": 9.9, "centre_eV": -4.33, "lower_mark_eV": -4.7, "upper_mark_eV": -4.0}, "In 5s": {"electrons_per_atom": 1.6, "centre_eV": -5.16, "lower_mark_eV": -6.2, "upper_mark_eV": -2.9}, "In 5p": {"electrons_per_atom": 2.7, "centre_eV": -1.21, "lower_mark_eV": -3.5, "upper_mark_eV": -0.3}}, "states_at_the_fermi_level_per_eV_per_atom": 0.56, "mean_states_per_eV_per_atom_in_ranges_from_the_fermi_level": {"−1.5 to 0 eV": 0.67, "−0.3 to 0 eV": 0.56, "0 to 0.3 eV": 0.55, "0 to 1.5 eV": 0.52}, "shares_at_the_fermi_level_percent": {"In 5p": 43, "Sr 4d": 42, "In 5s": 3, "Au 5d": 1, "the rest": 11}, "states_at_the_fermi_level_per_eV_per_atom_of_its_element": {"Sr 4d": 0.47, "Au 5d": 0.04, "In 5s": 0.043, "In 5p": 0.61}}, "structure": {"cell": {"a": 3.987, "c": 20.245}, "sites": [["Sr", "1a", 0, 0, 0], ["Sr", "2g", 0, 0, 0.2041], ["Sr", "2g", 0, 0, 0.4093], ["Au", "1d", 0.5, 0.5, 0.5], ["In", "2h", 0.5, 0.5, 0.1033], ["In", "2h", 0.5, 0.5, 0.3044]], "relaxed_in": "r²SCAN", "starting_structure": "a calculated one from the Alexandria database"}, "ground_state": {"method": "r²SCAN", "program": "our DFT code", "energy_above_hull_meV_per_atom": 43, "magnetic_order": "none"}, "notes_on_the_results": {"notes": ["Within 1.5 eV of the Fermi level the density of states, per eV and atom and averaged over about 0.1 eV, is highest (0.86) at −1.30 eV. Within 1.5 eV of the Fermi level it is lowest (0.48) at +0.45 eV."]}, "run_times": {"this_property": ["Our DFT code, r²SCAN single point with density of states, 2 runs (10 atoms, 243 k-points, 1,156-point k-mesh for the density of states): 27 to 28 s each on 16 vCPUs (AMD EPYC).", "Of these, the runs added for the analysis of the shells (methods run: r²SCAN) used 7.5 vCPU-minutes.", "Of these, the runs added for the analysis of the Fermi level (methods run: r²SCAN) used 7.2 vCPU-minutes.", "A calculation may also rest on runs that weren't added for it."]}}